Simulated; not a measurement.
{"formula": "Cr3N2", "space_group": "R-3c", "property": "surface energy and work function", "of": {"face": "(0 1 -1 2)", "termination": "half a plane of Cr, with N at 0.65 Å beneath it as cut"}, "method": {"name": "r²SCAN on a slab", "program": "dft", "known_error": "In our r²SCAN tests on four faces of Fe and Ni, work functions were 0.25 to 1.0 eV too low, and Fe's mean surface energy matched measurement; other magnets' are untested."}, "notes": ["The slab was started in the crystal's magnetic order, and no other was tried at the face.", "The surface stress is rough: in our test on one face of a metal, it went from 0.8 to 1.9 N/m with the mesh and the thickness.", "The moments are sizes, for each element's outermost atoms, however deep those lie. Each is within a sphere whose radius is about 0.4 of its atom's shortest bond, so a change in that bond at the face changes the value by that alone.", "The cut leaves half of one plane on each side, and a face that ends in a whole plane can have very different values.", "The cut breaks 55.2 Cr–Cr (2.72 to 2.93 Å) and 29.4 Cr–N (1.96 to 2.06 Å) bonds per nm², for the two new faces together.", "The slab is bare and stoichiometric. A learned potential (PET-OMat) chose its cut and starting positions, from which r²SCAN relaxed it. A reconstruction may have been missed, and no other thickness was tried.", "The remaining notes are on the crystal's structure and ground state.", "r²SCAN can give a metal moments that are too large, or that the real one lacks, and can choose the wrong order.", "r²SCAN puts the magnetic metals Cr, Fe and Co too low in energy beside many of their compounds, so this crystal's energy above the hull may be too high."], "caution": "The crystal's structure or ground state is in some doubt; see the notes after the results.", "structure": {"cell": {"a": 4.866, "c": 14.393}, "sites": [["Cr", "18e", 0.3239, 0, 0.25], ["N", "12c", 0, 0, 0.1588]], "relaxed_in": "r²SCAN", "starting_structure": "a calculated one from the Alexandria database", "slab": {"atoms": 60, "thickness_A": 10.9, "surface_cell": {"a": 4.91, "b": 11.08, "gamma": 89.5}}}, "values": {"surface_energy_J_per_m2": 1.94, "work_function_eV": 3.9, "tensile_surface_stress_averaged_over_directions_N_per_m": 0.8, "outer_atoms_move_out_from_slab_middle_A": {"Cr": -0.22}, "moment_within_spheres_of_topmost_atoms_μB": {"Cr": 2.53}, "their_moment_within_spheres_in_the_crystal_μB": {"Cr": 2.0}}, "ground_state": {"method": "r²SCAN", "program": "dft", "energy_above_hull_meV_per_atom": 233, "magnetic_order": "ferrimagnetic", "kind_of_order_is_decided_in_this_method": false}, "notes_on_the_results": {"notes": ["Another cut of this face gives 1.67 J/m².", "The remaining notes are on the crystal's structure and ground state.", "Another structure of this formula, one from the Materials Project in space group I4/mmm, lies 149 meV per atom below the crystal.", "The magnetic order is undecided, since the lowest states are too close to rank with confidence.", "A non-collinear magnetic order, of which none was calculated, is likely to be lower.", "In its magnetic order, a distortion strains the crystal by up to 1.7% and shifts atoms by up to 0.04 Å, which is averaged out in the structure that is given."]}, "run_times": {"this_property": ["The learned potential PET-OMat, first guess at the structure, which DFT may not use (10 atoms): 9 s on 4 vCPUs (Intel Xeon).", "The learned potential PET-OMat, screening and relaxations of candidate slabs, 4 runs (at most 96 atoms): from 50 s (1 face) to 2.5 min (13 faces) on 16 vCPUs, summing to 5.6 min.", "r²SCAN relaxation in a fixed cell, 5 runs (spin-polarised, cell with vacuum): from 2.0 min (30 atoms, 64 k-points, 7 steps) to 22 min (60 atoms, 32 k-points, 13 steps) on 16 vCPUs (Intel Xeon), summing to 41 min.", "r²SCAN single point, 8 runs (spin-polarised): from 58 s (10 atoms, 2,016 k-points) to 8.2 min (80 atoms, 48 k-points, cell with vacuum) on 16 vCPUs (Intel Xeon), summing to 31 min.", "r²SCAN single point (10 atoms, 2,160 k-points, spin-polarised): 10 min on 4 vCPUs (AMD EPYC 7R43).", "Together these used 21 vCPU-hours.", "These runs were for 5 cuts of its faces together."]}}